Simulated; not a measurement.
{"formula": "SrMg2Sb2", "space_group": "P-3m1", "property": "Seebeck coefficient against doping and temperature", "of": {"carriers": "electrons"}, "method": {"name": "Boltzmann equation at a constant relaxation time, on HSE06's bands with spin–orbit coupling, as our own script fitted them to its levels and r²SCAN's", "program": "The DFT code and BoltzTraP2 26.3.1"}, "notes": ["BoltzTraP2 interpolated the bands from 467 k-points that symmetry leaves distinct, and misses further points near the edges by about 1 meV.", "Each mass is that of one parabolic band with as many electrons and the same conductivity or Seebeck coefficient.", "The values without an axis are for grains of all orientations side by side.", "While one sign of carrier conducts, the coefficient depends on how the relaxation time changes with energy, and not on its length. The second set of values has scattering in proportion to the density of states, which in doped crystals missed measurements by more, nearly always falling short, and sometimes had the wrong sign.", "The highest power factor is sought among the dopings of 10¹⁷ to 10²¹ per cm³ that give the coefficient the carriers' own sign, and leave the Fermi level within 0.5 eV of the gap.", "Doping only moves the Fermi level in the static crystal's bands, which is crude at 10²¹ per cm³. Phonon drag and polarons are left out, and whether the crystal can be so doped or so heated isn't calculated.", "The remaining notes are on the crystal's structure and ground state.", "The gap in r²SCAN+rVV10 is typically 20 to 30% too narrow, by our tests.", "With spin–orbit coupling a gap in r²SCAN+rVV10 is usually too narrow, so it needn't be nearer the real one than the gap without."], "caution": "Some of these results are doubtful; see the notes after them.", "values": {"net_doping_per_cm3": [1e+18, 1e+19, 1e+20, 1e+21], "seebeck_coefficient_microvolt_per_K": {"300 K": [-503, -307, -132, -32], "600 K": [-595, -397, -208, -62], "900 K": [-646, -449, -255, -88]}, "seebeck_coefficient_with_scattering_by_density_of_states_microvolt_per_K": {"300 K": [-449, -256, -93, -19], "600 K": [-543, -346, -162, -38], "900 K": [-594, -399, -208, -57]}, "seebeck_coefficient_by_axis_microvolt_per_K": {"a": {"300 K": [-503, -307, -132, -32], "600 K": [-594, -397, -207, -62], "900 K": [-645, -448, -254, -88]}, "c": {"300 K": [-499, -303, -130, -41], "600 K": [-598, -401, -214, -67], "900 K": [-649, -456, -262, -84]}}, "conductivity_over_relaxation_time_1e18_per_ohm_m_s": {"300 K": [0.091, 0.91, 8.9, 77], "600 K": [0.087, 0.87, 8.6, 76], "900 K": [0.083, 0.83, 8.2, 73]}, "conductivity_over_relaxation_time_by_axis_1e18_per_ohm_m_s": {"a": {"300 K": [0.13, 1.3, 12, 110], "600 K": [0.12, 1.2, 12, 100], "900 K": [0.12, 1.1, 11, 100]}, "c": {"300 K": [0.022, 0.22, 2.1, 22], "600 K": [0.021, 0.21, 2.0, 21], "900 K": [0.02, 0.2, 2.0, 20]}}, "undoped_seebeck_coefficient_microvolt_per_K": {"600 K": -208, "900 K": -188}, "undoped_seebeck_coefficient_with_scattering_by_density_of_states_microvolt_per_K": {"600 K": 272, "900 K": 141}, "undoped_seebeck_coefficient_by_axis_microvolt_per_K": {"a": {"600 K": -410, "900 K": -333}, "c": {"600 K": 641, "900 K": 426}}, "undoped_conductivity_over_relaxation_time_1e18_per_ohm_m_s": {"600 K": 3.8e-05, "900 K": 0.0042}, "undoped_conductivity_over_relaxation_time_by_axis_1e18_per_ohm_m_s": {"a": {"600 K": 4.6e-05, "900 K": 0.0051}, "c": {"600 K": 2.2e-05, "900 K": 0.0024}}, "undoped_carriers_of_each_sign_per_cm3": {"600 K": 250000000000000.0, "900 K": 3e+16}, "fermi_level_above_the_conduction_band_bottom_eV": {"300 K": [-0.08, -0.02, 0.06, 0.31], "600 K": [-0.23, -0.11, 0.03, 0.3], "900 K": [-0.39, -0.21, -0.02, 0.29]}, "conductivity_mass_in_electron_masses": {"300 K": [0.31, 0.31, 0.32, 0.36], "600 K": [0.32, 0.32, 0.33, 0.37], "900 K": [0.34, 0.34, 0.34, 0.39]}, "seebeck_mass_in_electron_masses": {"300 K": [1.1, 1.1, 1.1, 1.1], "600 K": [1.1, 1.1, 1.1, 1.1], "900 K": [1.1, 1.1, 1.1, 1.0]}, "highest_power_factor_over_relaxation_time_1e10_W_per_m_K2_s": {"300 K": 15, "600 K": 41, "900 K": 69}, "doping_at_that_power_factor_per_cm3": {"300 K": 1e+20, "600 K": 3e+20, "900 K": 4e+20}, "seebeck_coefficient_at_that_power_factor_microvolt_per_K": {"300 K": -129, "600 K": -141, "900 K": -151}, "gap_of_these_bands_eV": 1.27}, "structure": {"cell": {"a": 4.708, "c": 7.821}, "sites": [["Sr", "1a", 0, 0, 0], ["Mg", "2d", "1/3", "2/3", 0.3723], ["Sb", "2d", "1/3", "2/3", 0.7429]], "relaxed_in": "r²SCAN+rVV10", "starting_structure": "a measured one from the Crystallography Open Database"}, "ground_state": {"method": "r²SCAN+rVV10", "program": "dft", "energy_above_hull_meV_per_atom": 0, "magnetic_order": "none"}, "notes_on_the_results": {"notes": ["The bands are r²SCAN's, corrected by a fit to HSE06's own levels at 42 k-points. Near the edges the fit misses a point that is left out of it by about 2 meV, on average.", "The bands have a gap of 1.27 eV, against a gap of 1.14 eV in r²SCAN with spin–orbit coupling.", "Within 0.3 eV of their bottom, the conduction bands have minima at M (3 valleys). Valleys with a barrier of under 15 meV between them count as one.", "The undoped values hang on the gap, and the coefficient above all on the assumption that electrons and holes have the same relaxation time. At 600 and 900 K the two sets disagree even in its sign, so the bands alone don't settle it. At 600 and 900 K they hold only for a perfect crystal, since a real one's defects can outnumber so few carriers. At 600 K the coefficient can be tens of μV/K off, since the sums count no state over 18 kT from the Fermi level. At 300 K the gap is too wide for the sums to give them."], "on_the_method": {"known_error": "In our only tests with gaps over 1 eV in r²SCAN, on three oxides and TiCoSb, whose gaps reach 2.2 eV, it fell short of all 14 measured coefficients, typically by a third."}}, "run_times": {"this_property": ["r²SCAN single point, 2 runs (5 atoms): 5 s (75 k-points) and 7 s (288 k-points) on 4 vCPUs (AMD EPYC).", "r²SCAN single point with band energies, 2 runs (5 atoms, 75 k-points): 6 s (bands at 22 k-points) and 9 s (bands at 68 k-points) on 4 vCPUs (AMD EPYC).", "r²SCAN+SOC single point with band energies, 4 runs (5 atoms, 75 k-points): from 10 s (bands at 12 k-points) to 17 s (bands at 38 k-points) on 4 vCPUs (AMD EPYC), summing to 48 s.", "r²SCAN+SOC single point with band energies, 3 runs (5 atoms, 75 k-points): from 10 s (bands at 113 k-points) to 16 s (bands at 212 k-points) on 16 vCPUs (AMD EPYC), summing to 39 s.", "Gaussian-process model of a hybrid's correction to the bands, 3 runs: 1 s each on 4 vCPUs (Intel Xeon), summing to 3 s.", "HSE06+SOC single point with band energies, 2 runs (5 atoms, 75 k-points, light settings): 60 s (bands at 12 k-points) and 74 s (bands at 18 k-points) on 16 vCPUs (AMD EPYC).", "BoltzTraP2, band interpolation and Boltzmann transport (5 atoms, 6 bands, 467 irreducible k-points): 20 s on 4 vCPUs (Intel Xeon).", "BoltzTraP2, band interpolation and search for valleys (5 atoms, 6 bands, 467 irreducible k-points): 20 s on 4 vCPUs (Intel Xeon).", "Together these used 54 vCPU-minutes."]}}